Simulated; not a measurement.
{"formula": "Tl4Nd3BiS8", "space_group": "R-3m", "property": "effective masses", "method": {"name": "r²SCAN+rVV10 without spin–orbit coupling or phonons, as the bare bands' conductivity masses, averaged over each edge's carriers at 300 K", "program": "Our DFT code and BoltzTraP2 26.3.1 (and our DFT code for the ground state's spin–orbit coupling)", "known_error": "We have no test with 4f electrons in the core, and in our tests on two lead chalcogenides, of whose gaps spin–orbit coupling takes much, masses without it were about four times the measured ones or more."}, "notes": ["A carrier's mass is the harmonic mean over directions.", "The distance to the next band is the least at one k-point, among the states within 0.1 eV of the edge.", "Real 4f levels, which are left out, can lie within the gap, and then take the place of a band edge.", "The calculated cell is nearly 4 copies of a smaller one. That folds the bands, so the next band can be the same one, brought from another wavevector.", "The remaining notes are on the crystal's structure and ground state.", "Nd is calculated as trivalent, with its 4f electrons held in the core, so their moment and levels are left out. Its PAW file is pslibrary's, regenerated with an added f projector that was set by agreement with VASP.", "Without spin–orbit coupling, the gap in r²SCAN+rVV10 of a compound of Pb, Bi or Po can be far wider than the real one, as it is in PbTe and Bi₂Te₃.", "With spin–orbit coupling a gap in r²SCAN+rVV10 is usually too narrow, so it needn't be nearer the real one than the gap without."], "caution": "Some of these results are doubtful; see the notes after them.", "values": {"electron_mass_mₑ": 0.43, "electron_masses_by_direction_mₑ": {"in the ab plane": 0.48, "along c": 0.35}, "electron_density_of_states_mass_mₑ": 0.78, "effective_density_of_conduction_states_at_300_K_per_cm3": 1.7e+19, "distance_to_the_next_conduction_band_eV": 0.0, "hole_mass_mₑ": 0.38, "hole_masses_by_direction_mₑ": {"in the ab plane": 0.51, "along c": 0.26}, "hole_density_of_states_mass_mₑ": 0.39, "effective_density_of_valence_states_at_300_K_per_cm3": 6e+18, "distance_to_the_next_valence_band_eV": 0.61}, "structure": {"cell": {"a": 8.269, "c": 22.237}, "sites": [["Tl", "3a", 0, 0, 0], ["Tl", "9e", 0.5, 0, 0], ["Nd", "9d", 0.5, 0, 0.5], ["Bi", "3b", 0, 0, 0.5], ["S", "6c", 0, 0, 0.2359], ["S", "18h", 0.167, 0.833, 0.0972]], "relaxed_in": "r²SCAN+rVV10", "starting_structure": "a calculated one from the Alexandria database"}, "ground_state": {"method": "r²SCAN+rVV10", "program": "Our DFT code, and our DFT code for spin–orbit coupling", "energy_above_hull_meV_per_atom": 2, "magnetic_order_without_4f_moments": "none"}, "notes_on_the_results": {"notes": ["Spin–orbit coupling, which is left out, takes much of r²SCAN+rVV10's gap, so the real masses may be far from these, and even several times lighter.", "Two bands meet at the conduction bottom, to within 5 meV.", "Spin–orbit coupling, which is left out, may take much of so narrow a gap or invert it, which would make these masses false.", "The remaining notes are on the crystal's structure and ground state.", "The earlier builds can't add it with PAW files that hold 4f electrons in the core. The two runs' gaps are 0.56 eV with the coupling and 1.35 eV without it, and the gap that is given adds that change to the ground state's own."]}, "run_times": {"this_property": ["Our DFT code, r²SCAN+rVV10 single point with band energies, 6 runs (16 atoms, 25 k-points): from 13 s (bands at 19 k-points) to 27 s (bands at 320 k-points) on 16 vCPUs (Intel Xeon), summing to 2.1 min.", "BoltzTraP2, band interpolation and Boltzmann transport (16 atoms, 4 bands, 543 irreducible k-points): 15 s on 4 vCPUs (AMD EPYC).", "Together these used 35 vCPU-minutes."]}}